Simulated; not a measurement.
{"series": "Core levels after adsorption of Mo(CO)6 on the bare (100) faces of cubic nitrides and carbides", "what_changes": "the compound", "about": "These values are gathered from the members' own records, and the series may have further members that aren't given here. A pair of members is compared in the methods that have both. The methods disagree on it if two put it in opposite orders, each by more than any stated margin, and it's otherwise too close to tell if one is within that margin. Signs are counted likewise. A percentage is null where the mean size is within the margin. Agreement between methods doesn't show that they're right.", "quantities": [{"quantity": "Mo 3d5/2 binding energy from the Fermi level, in eV", "methods_and_checks": ["Plane-wave PAW DFT in VASP 6.6.1, as the difference of total energies with and without a core hole, corrected on a surface for the hole's periodic images. Each functional takes the same structure, which r²SCAN+rVV10 in our DFT code relaxed, mostly from a learned potential's proposal. Each element's binding energies are tied to one measured line, so the functionals' agreement on their size shows little, and it's their changes between members that test them. The runs have a frozen core, and on our test molecules r²SCAN's 2p shifts of Al, Si, P and S were on average 6 to 7% larger than all-electron PySCF's, by up to 0.6 eV, and some metals' were off by as large a share or more. A small shift whose initial- and final-state parts nearly cancel can be off by a larger one. A member with unlike atoms of an element gives the sort that its note names. Unless the quantity names an element, that atom can be of another element from one member to the next, as the one that binds comes first. Outside metals each face has its own zero, its vacuum level, so a change of binding energy between faces includes that of their potentials, and spectra wouldn't show it as it stands. Members can differ in their site and coverage, and their own records have the known errors."], "members": [{"member": "bare TiN(100)", "note": "", "r²SCAN": 228.78, "RPBE": 228.69, "PBEsol": 228.61}, {"member": "bare cubic TaN(100), distorted", "note": "Here the slab is probably too thin or too distorted, so Ta's lines may be off by 0.8 eV, which can be most of a shift, and others are less sure.", "r²SCAN": 228.13, "RPBE": 228.12, "PBEsol": 228.06}], "agreement": {"margin": 0.1, "all methods": {"on_each_member's_sign": {"agree": 2, "disagree": 0}, "on_each_pair's_order": {"agree": 1, "disagree": 0}}, "RPBE against r²SCAN": {"on_each_member's_sign": {"agree": 2, "disagree": 0}, "on_each_pair's_order": {"agree": 1, "disagree": 0}, "mean_difference": -0.05, "mean_absolute_difference_as_percent_of_the_mean_size": 0.0, "mean_absolute_difference_in_changes_between_members_as_percent_of_their_mean_size": 12.3}, "PBEsol against r²SCAN": {"on_each_member's_sign": {"agree": 2, "disagree": 0}, "on_each_pair's_order": {"agree": 1, "disagree": 0}, "mean_difference": -0.12, "mean_absolute_difference_as_percent_of_the_mean_size": 0.1, "mean_absolute_difference_in_changes_between_members_as_percent_of_their_mean_size": 15.4}}}, {"quantity": "shift from free Mo(CO)6's Mo bonded to 6 C, in eV", "methods_and_checks": ["Plane-wave PAW DFT in VASP 6.6.1, as the difference of total energies with and without a core hole, corrected on a surface for the hole's periodic images. Each functional takes the same structure, which r²SCAN+rVV10 in our DFT code relaxed, mostly from a learned potential's proposal. Each element's binding energies are tied to one measured line, so the functionals' agreement on their size shows little, and it's their changes between members that test them. The runs have a frozen core, and on our test molecules r²SCAN's 2p shifts of Al, Si, P and S were on average 6 to 7% larger than all-electron PySCF's, by up to 0.6 eV, and some metals' were off by as large a share or more. A small shift whose initial- and final-state parts nearly cancel can be off by a larger one. A member with unlike atoms of an element gives the sort that its note names. Unless the quantity names an element, that atom can be of another element from one member to the next, as the one that binds comes first. Outside metals each face has its own zero, its vacuum level, so a change of binding energy between faces includes that of their potentials, and spectra wouldn't show it as it stands. Members can differ in their site and coverage, and their own records have the known errors."], "members": [{"member": "bare TiN(100)", "note": "", "r²SCAN": -3.36, "RPBE": -3.39, "PBEsol": -3.28}, {"member": "bare cubic TaN(100), distorted", "note": "Here the slab is probably too thin or too distorted, so Ta's lines may be off by 0.8 eV, which can be most of a shift, and others are less sure.", "r²SCAN": -3.44, "RPBE": -3.41, "PBEsol": -3.25}], "agreement": {"margin": 0.1, "all methods": {"on_each_member's_sign": {"agree": 2, "disagree": 0}, "on_each_pair's_order": {"agree": 0, "disagree": 0, "too_close_to_tell": 1}}, "RPBE against r²SCAN": {"on_each_member's_sign": {"agree": 2, "disagree": 0}, "on_each_pair's_order": {"agree": 0, "disagree": 0, "too_close_to_tell": 1}, "mean_difference": 0.0, "mean_absolute_difference_as_percent_of_the_mean_size": 0.9, "mean_absolute_difference_in_changes_between_members_as_percent_of_their_mean_size": null}, "PBEsol against r²SCAN": {"on_each_member's_sign": {"agree": 2, "disagree": 0}, "on_each_pair's_order": {"agree": 0, "disagree": 0, "too_close_to_tell": 1}, "mean_difference": 0.135, "mean_absolute_difference_as_percent_of_the_mean_size": 4.0, "mean_absolute_difference_in_changes_between_members_as_percent_of_their_mean_size": null}}}, {"quantity": "O 1s binding energy from the Fermi level, in eV", "methods_and_checks": ["Plane-wave PAW DFT in VASP 6.6.1, as the difference of total energies with and without a core hole, corrected on a surface for the hole's periodic images. Each functional takes the same structure, which r²SCAN+rVV10 in our DFT code relaxed, mostly from a learned potential's proposal. Each element's binding energies are tied to one measured line, so the functionals' agreement on their size shows little, and it's their changes between members that test them. The runs have a frozen core, and on our test molecules r²SCAN's 2p shifts of Al, Si, P and S were on average 6 to 7% larger than all-electron PySCF's, by up to 0.6 eV, and some metals' were off by as large a share or more. A small shift whose initial- and final-state parts nearly cancel can be off by a larger one. A member with unlike atoms of an element gives the sort that its note names. Unless the quantity names an element, that atom can be of another element from one member to the next, as the one that binds comes first. Outside metals each face has its own zero, its vacuum level, so a change of binding energy between faces includes that of their potentials, and spectra wouldn't show it as it stands. Members can differ in their site and coverage, and their own records have the known errors."], "members": [{"member": "bare TiN(100)", "note": "", "r²SCAN": 533.01, "RPBE": 532.85, "PBEsol": 532.97}, {"member": "bare cubic TaN(100), distorted", "note": "Here the slab is probably too thin or too distorted, so Ta's lines may be off by 0.8 eV, which can be most of a shift, and others are less sure.", "r²SCAN": 532.23, "RPBE": 532.16, "PBEsol": 532.3}], "agreement": {"margin": 0.1, "all methods": {"on_each_member's_sign": {"agree": 2, "disagree": 0}, "on_each_pair's_order": {"agree": 1, "disagree": 0}}, "RPBE against r²SCAN": {"on_each_member's_sign": {"agree": 2, "disagree": 0}, "on_each_pair's_order": {"agree": 1, "disagree": 0}, "mean_difference": -0.115, "mean_absolute_difference_as_percent_of_the_mean_size": 0.0, "mean_absolute_difference_in_changes_between_members_as_percent_of_their_mean_size": 11.5}, "PBEsol against r²SCAN": {"on_each_member's_sign": {"agree": 2, "disagree": 0}, "on_each_pair's_order": {"agree": 1, "disagree": 0}, "mean_difference": 0.015, "mean_absolute_difference_as_percent_of_the_mean_size": 0.0, "mean_absolute_difference_in_changes_between_members_as_percent_of_their_mean_size": 14.1}}}, {"quantity": "shift from free Mo(CO)6's O bonded to C, in eV", "methods_and_checks": ["Plane-wave PAW DFT in VASP 6.6.1, as the difference of total energies with and without a core hole, corrected on a surface for the hole's periodic images. Each functional takes the same structure, which r²SCAN+rVV10 in our DFT code relaxed, mostly from a learned potential's proposal. Each element's binding energies are tied to one measured line, so the functionals' agreement on their size shows little, and it's their changes between members that test them. The runs have a frozen core, and on our test molecules r²SCAN's 2p shifts of Al, Si, P and S were on average 6 to 7% larger than all-electron PySCF's, by up to 0.6 eV, and some metals' were off by as large a share or more. A small shift whose initial- and final-state parts nearly cancel can be off by a larger one. A member with unlike atoms of an element gives the sort that its note names. Unless the quantity names an element, that atom can be of another element from one member to the next, as the one that binds comes first. Outside metals each face has its own zero, its vacuum level, so a change of binding energy between faces includes that of their potentials, and spectra wouldn't show it as it stands. Members can differ in their site and coverage, and their own records have the known errors."], "members": [{"member": "bare TiN(100)", "note": "", "r²SCAN": -4.07, "RPBE": -4.09, "PBEsol": -3.92}, {"member": "bare cubic TaN(100), distorted", "note": "Here the slab is probably too thin or too distorted, so Ta's lines may be off by 0.8 eV, which can be most of a shift, and others are less sure.", "r²SCAN": -4.27, "RPBE": -4.23, "PBEsol": -4.01}], "agreement": {"margin": 0.1, "all methods": {"on_each_member's_sign": {"agree": 2, "disagree": 0}, "on_each_pair's_order": {"agree": 0, "disagree": 0, "too_close_to_tell": 1}}, "RPBE against r²SCAN": {"on_each_member's_sign": {"agree": 2, "disagree": 0}, "on_each_pair's_order": {"agree": 1, "disagree": 0}, "mean_difference": 0.01, "mean_absolute_difference_as_percent_of_the_mean_size": 0.7, "mean_absolute_difference_in_changes_between_members_as_percent_of_their_mean_size": 30.0}, "PBEsol against r²SCAN": {"on_each_member's_sign": {"agree": 2, "disagree": 0}, "on_each_pair's_order": {"agree": 0, "disagree": 0, "too_close_to_tell": 1}, "mean_difference": 0.205, "mean_absolute_difference_as_percent_of_the_mean_size": 4.9, "mean_absolute_difference_in_changes_between_members_as_percent_of_their_mean_size": 55.0}}}, {"quantity": "C 1s binding energy from the Fermi level, in eV", "methods_and_checks": ["Plane-wave PAW DFT in VASP 6.6.1, as the difference of total energies with and without a core hole, corrected on a surface for the hole's periodic images. Each functional takes the same structure, which r²SCAN+rVV10 in our DFT code relaxed, mostly from a learned potential's proposal. Each element's binding energies are tied to one measured line, so the functionals' agreement on their size shows little, and it's their changes between members that test them. The runs have a frozen core, and on our test molecules r²SCAN's 2p shifts of Al, Si, P and S were on average 6 to 7% larger than all-electron PySCF's, by up to 0.6 eV, and some metals' were off by as large a share or more. A small shift whose initial- and final-state parts nearly cancel can be off by a larger one. A member with unlike atoms of an element gives the sort that its note names. Unless the quantity names an element, that atom can be of another element from one member to the next, as the one that binds comes first. Outside metals each face has its own zero, its vacuum level, so a change of binding energy between faces includes that of their potentials, and spectra wouldn't show it as it stands. Members can differ in their site and coverage, and their own records have the known errors."], "members": [{"member": "bare TiN(100)", "note": "", "r²SCAN": 284.58, "RPBE": 284.55, "PBEsol": 284.79}, {"member": "bare cubic TaN(100), distorted", "note": "Here the slab is probably too thin or too distorted, so Ta's lines may be off by 0.8 eV, which can be most of a shift, and others are less sure.", "r²SCAN": 284.35, "RPBE": 284.36, "PBEsol": 284.6}], "agreement": {"margin": 0.1, "all methods": {"on_each_member's_sign": {"agree": 2, "disagree": 0}, "on_each_pair's_order": {"agree": 1, "disagree": 0}}, "RPBE against r²SCAN": {"on_each_member's_sign": {"agree": 2, "disagree": 0}, "on_each_pair's_order": {"agree": 1, "disagree": 0}, "mean_difference": -0.01, "mean_absolute_difference_as_percent_of_the_mean_size": 0.0, "mean_absolute_difference_in_changes_between_members_as_percent_of_their_mean_size": 17.4}, "PBEsol against r²SCAN": {"on_each_member's_sign": {"agree": 2, "disagree": 0}, "on_each_pair's_order": {"agree": 1, "disagree": 0}, "mean_difference": 0.23, "mean_absolute_difference_as_percent_of_the_mean_size": 0.1, "mean_absolute_difference_in_changes_between_members_as_percent_of_their_mean_size": 17.4}}}, {"quantity": "shift from free Mo(CO)6's C bonded to O and Mo, in eV", "methods_and_checks": ["Plane-wave PAW DFT in VASP 6.6.1, as the difference of total energies with and without a core hole, corrected on a surface for the hole's periodic images. Each functional takes the same structure, which r²SCAN+rVV10 in our DFT code relaxed, mostly from a learned potential's proposal. Each element's binding energies are tied to one measured line, so the functionals' agreement on their size shows little, and it's their changes between members that test them. The runs have a frozen core, and on our test molecules r²SCAN's 2p shifts of Al, Si, P and S were on average 6 to 7% larger than all-electron PySCF's, by up to 0.6 eV, and some metals' were off by as large a share or more. A small shift whose initial- and final-state parts nearly cancel can be off by a larger one. A member with unlike atoms of an element gives the sort that its note names. Unless the quantity names an element, that atom can be of another element from one member to the next, as the one that binds comes first. Outside metals each face has its own zero, its vacuum level, so a change of binding energy between faces includes that of their potentials, and spectra wouldn't show it as it stands. Members can differ in their site and coverage, and their own records have the known errors."], "members": [{"member": "bare TiN(100)", "note": "", "r²SCAN": -6.12, "RPBE": -5.88, "PBEsol": -5.71}, {"member": "bare cubic TaN(100), distorted", "note": "Here the slab is probably too thin or too distorted, so Ta's lines may be off by 0.8 eV, which can be most of a shift, and others are less sure.", "r²SCAN": -5.77, "RPBE": -5.51, "PBEsol": -5.31}], "agreement": {"margin": 0.1, "all methods": {"on_each_member's_sign": {"agree": 2, "disagree": 0}, "on_each_pair's_order": {"agree": 1, "disagree": 0}}, "RPBE against r²SCAN": {"on_each_member's_sign": {"agree": 2, "disagree": 0}, "on_each_pair's_order": {"agree": 1, "disagree": 0}, "mean_difference": 0.25, "mean_absolute_difference_as_percent_of_the_mean_size": 4.2, "mean_absolute_difference_in_changes_between_members_as_percent_of_their_mean_size": 5.7}, "PBEsol against r²SCAN": {"on_each_member's_sign": {"agree": 2, "disagree": 0}, "on_each_pair's_order": {"agree": 1, "disagree": 0}, "mean_difference": 0.435, "mean_absolute_difference_as_percent_of_the_mean_size": 7.3, "mean_absolute_difference_in_changes_between_members_as_percent_of_their_mean_size": 14.3}}}, {"quantity": "shift from the substrate's own line, of a surface atom that the species has changed, in eV", "methods_and_checks": ["Plane-wave PAW DFT in VASP 6.6.1, as the difference of total energies with and without a core hole, corrected on a surface for the hole's periodic images. Each functional takes the same structure, which r²SCAN+rVV10 in our DFT code relaxed, mostly from a learned potential's proposal. Each element's binding energies are tied to one measured line, so the functionals' agreement on their size shows little, and it's their changes between members that test them. The runs have a frozen core, and on our test molecules r²SCAN's 2p shifts of Al, Si, P and S were on average 6 to 7% larger than all-electron PySCF's, by up to 0.6 eV, and some metals' were off by as large a share or more. A small shift whose initial- and final-state parts nearly cancel can be off by a larger one. A member with unlike atoms of an element gives the sort that its note names. Unless the quantity names an element, that atom can be of another element from one member to the next, as the one that binds comes first. Outside metals each face has its own zero, its vacuum level, so a change of binding energy between faces includes that of their potentials, and spectra wouldn't show it as it stands. Members can differ in their site and coverage, and their own records have the known errors."], "members": [{"member": "bare TiN(100)", "note": "2p3/2 of surface Ti bonded to 5 N, and to O of the species; its sort is unchecked against measurements", "r²SCAN": 0.21, "RPBE": 0.16, "PBEsol": 0.16}, {"member": "bare cubic TaN(100), distorted", "note": "4f7/2 of surface Ta bonded to 5 N, and to C of the species; its own record has a doubt; its sort is unchecked against measurements. Here the slab is probably too thin or too distorted, so Ta's lines may be off by 0.8 eV, which can be most of a shift, and others are less sure.", "r²SCAN": -0.54, "RPBE": -0.54, "PBEsol": -0.55}], "agreement": {"margin": 0.1, "all methods": {"on_each_member's_sign": {"agree": 2, "disagree": 0}, "on_each_pair's_order": {"agree": 1, "disagree": 0}}, "RPBE against r²SCAN": {"on_each_member's_sign": {"agree": 2, "disagree": 0}, "on_each_pair's_order": {"agree": 1, "disagree": 0}, "mean_difference": -0.025, "mean_absolute_difference_as_percent_of_the_mean_size": 6.7, "mean_absolute_difference_in_changes_between_members_as_percent_of_their_mean_size": 6.7}, "PBEsol against r²SCAN": {"on_each_member's_sign": {"agree": 2, "disagree": 0}, "on_each_pair's_order": {"agree": 1, "disagree": 0}, "mean_difference": -0.03, "mean_absolute_difference_as_percent_of_the_mean_size": 8.0, "mean_absolute_difference_in_changes_between_members_as_percent_of_their_mean_size": 5.3}}}]}